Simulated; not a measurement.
{"formula": "KLiIrBr6", "space_group": "P-31c", "property": "Bader charges", "method": {"name": "r²SCAN+rVV10, with Bader's analysis of the density", "program": "our DFT code", "known_error": "In our tests on over 100 crystals, our DFT code's and VASP's mean charges of an element differed by 0.01 e in the median, and by about 0.3 e at most, in perchlorates, where our DFT code's match a calculation with all the electrons."}, "notes": ["A Bader charge is not an oxidation state: in a salt it's usually smaller, and in an alloy it also counts how the atoms share the space.", "Our own script averages the atoms' charges, and gives any maximum of the density on a bond between two like atoms of a non-metal or metalloid to those atoms.", "Electrons between the atoms, as in an electride, count as an atom's unless the density has a maximum there.", "The values leave out spin–orbit coupling.", "The remaining notes are on the crystal's structure and ground state.", "The ground state's two gaps alone don't show whether spin–orbit coupling has inverted the bands.", "Without a U, r²SCAN+rVV10 can turn an insulating oxide or halide with moments into a metal.", "The magnetic orders were compared without spin–orbit coupling, which is strong on Ir, and can change which is lowest.", "r²SCAN+rVV10 can give a metal moments that are too large, or that the real one lacks, and can choose the wrong order."], "caution": "The crystal's structure or ground state is in some doubt; see the notes after the results.", "structure": {"cell": {"a": 6.684, "c": 13.982}, "sites": [["K", "2b", 0, 0, 0], ["Li", "2c", "1/3", "2/3", 0.25], ["Ir", "2d", "2/3", "1/3", 0.25], ["Br", "12i", 0.0209, 0.378, 0.6466]], "relaxed_in": "r²SCAN+rVV10", "starting_structure": "a calculated one from the Alexandria database"}, "values": {"mean_charges_e": {"K": 0.85, "Li": 0.9, "Ir": 0.86, "Br": -0.44}, "mean_basin_volumes_Å3": {"K": 21.9, "Li": 3.7, "Ir": 15.9, "Br": 37.4}}, "ground_state": {"method": "r²SCAN+rVV10", "program": "our DFT code", "energy_above_hull_meV_per_atom": 73, "magnetic_order": "ferromagnetic", "kind_of_order_is_decided_in_this_method": false}, "notes_on_the_results": {"notes": ["The remaining notes are on the crystal's structure and ground state.", "The magnetic order is undecided, since the lowest states are too close to rank with confidence.", "A distortion to a lower symmetry strains the crystal by up to 1.2% and shifts atoms by up to 0.06 Å, which is averaged out in the structure that is given."]}, "run_times": {"this_property": ["Our DFT code, r²SCAN+rVV10 single point with Bader charges (18 atoms, 180 k-points, spin-polarised): 2.8 min on 16 vCPUs (Intel Xeon)."]}}